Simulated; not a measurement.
{"formula": "CaLaPd5Ga2", "space_group": "P4/mmm", "property": "orbital make-up of the electronic states", "method": {"name": "r²SCAN, with Löwdin's projections of the states", "program": "our DFT code", "known_error": "In our tests on 61 crystals, our DFT code and VASP agreed within 0.05 eV on a centre and 1 point on a share nine times in ten, but another choice of orbitals often changes a share by 10 to 60% of itself, and typically moves a centre by 0.1 eV, or by 0.3 for an early metal's d and 0.7 for a metal's p."}, "notes": ["Our DFT code projects the states on free atoms' orbitals, made orthogonal by Löwdin's method, and our own script averages over energy, so counts and shares are approximate.", "A shell's centre is the mean energy of the middle 80% of its filled states, over all its element's atoms, and its marks are the means around their 10% and 90% points. Its count includes its share of the bonds, so a formally empty shell has one too.", "Energies are from the Fermi level, and states are counted down to −12 eV, or −17 for La 5d, Ga 4s and Ga 4p. A shell may have gaps between its marks, so its centre is a mean and needn't be a level. Weight in a distant band can pull a mark far out, and the centre too.", "Densities of states are of both spins, and are converged to about 5%, except beside narrow peaks and in dips. Those at the Fermi level are averaged over about 0.1 eV, so beside a steep edge they take in its tail.", "The rest of the states lies in shells that aren't named, such as most elements' outer s, or in no orbital, as between the atoms. Most metals' empty p shells aren't projected on, so their neighbours' counts and shares take in part of that weight.", "The empty d shell of Ca is projected on for the shares, and not for the counts.", "The d shells of Ca and La are wide enough to take in part of the neighbours' states, so their weight in the filled states and at the Fermi level can be too high.", "The f shell of La is empty in the free atom, so its count is mixed in from other states, and its weight in the filled states and at the Fermi level depends much on the projection."], "structure": {"cell": {"a": 4.242, "c": 9.35}, "sites": [["Ca", "1a", 0, 0, 0], ["La", "1b", 0, 0, 0.5], ["Pd", "1d", 0.5, 0.5, 0.5], ["Pd", "4i", 0, 0.5, 0.273], ["Ga", "2h", 0.5, 0.5, 0.1364]], "relaxed_in": "r²SCAN", "starting_structure": "a calculated one from the Alexandria database"}, "values": {"filled_shells": {"La 5d": {"electrons_per_atom": 2.2, "centre_eV": -3.01, "lower_mark_eV": -4.7, "upper_mark_eV": -0.5}, "La 4f": {"electrons_per_atom": 0.2, "centre_eV": -2.8, "lower_mark_eV": -4.1, "upper_mark_eV": -1.0}, "Pd 4d": {"electrons_per_atom": 9.3, "centre_eV": -3.15, "lower_mark_eV": -4.5, "upper_mark_eV": -1.9}, "Ga 4s": {"electrons_per_atom": 1.2, "centre_eV": -6.99, "lower_mark_eV": -8.6, "upper_mark_eV": -2.4}, "Ga 4p": {"electrons_per_atom": 2.4, "centre_eV": -2.87, "lower_mark_eV": -5.7, "upper_mark_eV": -0.5}}, "states_at_the_fermi_level_per_eV_per_atom": 0.31, "mean_states_per_eV_per_atom_in_ranges_from_the_fermi_level": {"−1.5 to 0 eV": 0.39, "−0.3 to 0 eV": 0.38, "0 to 0.3 eV": 0.31, "0 to 1.5 eV": 0.36}, "shares_at_the_fermi_level_percent": {"Ga 4p": 30, "Pd 4d": 24, "La 5d": 14, "Ca 3d": 7, "Ga 4s": 3, "La 4f": 1, "the rest": 21}, "states_at_the_fermi_level_per_eV_per_atom_of_its_element": {"Ca 3d": 0.2, "La 5d": 0.39, "La 4f": 0.029, "Pd 4d": 0.14, "Ga 4s": 0.04, "Ga 4p": 0.43}}, "ground_state": {"method": "r²SCAN", "program": "our DFT code", "energy_above_hull_meV_per_atom": 46, "magnetic_order": "none"}, "notes_on_the_results": {"notes": ["Within 1.5 eV of the Fermi level the density of states, per eV and atom and averaged over about 0.1 eV, is highest (0.85) at the lower end of that range. Within 1.5 eV of the Fermi level it is lowest (0.19) at the upper end of that range."]}, "run_times": {"this_property": ["Our DFT code, r²SCAN single point with density of states, 2 runs (9 atoms, 324 k-points, 1,792-point k-mesh for the density of states): 18 to 19 s each on 16 vCPUs (AMD EPYC).", "Of these, the runs added for the analysis of the shells (methods run: r²SCAN) used 4.8 vCPU-minutes.", "Of these, the runs added for the analysis of the Fermi level (methods run: r²SCAN) used 5.1 vCPU-minutes.", "A calculation may also rest on runs that weren't added for it."]}}